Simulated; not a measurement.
{"material": "LaGaO₃/SrTiO₃ on SrTiO₃(001)", "family": "junctions of perovskite oxides", "design": {"substrate": "SrTiO3", "face": "001", "first": "LaGaO3", "second": "SrTiO3"}, "junction": "LaGaO₃/SrTiO₃ on SrTiO₃(001)", "structure": "perovskite", "substrate": "SrTiO₃", "face": "(001)", "method": {"program": "dft", "version": "0.2.0 for most permittivities and relaxations of superlattices", "settings": "PAW at 520 eV. Each layer is relaxed in r²SCAN as a strained bulk crystal. Its band edges are those of a dielectric-dependent hybrid, which is PBE0 with its share of exact exchange set once to the inverse of the layer's electronic permittivity in r²SCAN. r²SCAN adds the shifts from a finer k-mesh and from spin–orbit coupling. The potentials at the atoms of an r²SCAN superlattice line up the two layers, whose middles are held while the interfaces relax, and the barriers are the mean of its two interfaces'."}, "check_against_measurements": {"summary": "The barrier for holes was compared with five measured junctions (Schafranek et al., 2011; Treske et al., 2015; Baniecki et al., 2017; Kim et al., 2019; Hoffmann et al., 2026), which are too few for a verdict. Two of the five are photoemission values that their authors think 0.3 and 0.4 eV too small, and two more junctions were left out since laboratories disagree. Its mean error was 0.58 eV in a value, more than the measured values' mean size of 0.34 eV, and 0.43 eV in a change between two junctions, which beats predicting no change (0.73 eV) only through one of the five. Two barriers calculated as 1.1 eV were measured as 0.16 and 0.30 eV, and one calculated as −0.54 eV as 0.15 eV. HSE06, which hadn't been chosen beforehand, did better on the same five, with 0.37 eV in a value and 0.16 eV in a change. The barrier for electrons did worse than predicting no change, with a mean error of 1.2 eV on six junctions, whose values were derived from valence offsets and gaps, or from tunnelling fits that their authors call underestimates (Kim et al., 2017 and 2019; Cho et al., 2021). Alloys and the gaps are unchecked.", "properties": {"barrier for holes": {"bar": "missed, with too few cases, an error in a change of 0.43 eV, against a bar of 0.35 and 0.73 for predicting no change, and an error in a value of 0.58 eV, against a bar of 0.17", "least_change_taken_as_resolved": "0.75 eV"}}, "failed": {"barrier for electrons": "an error in a change of 0.83 eV, against a bar of 0.13 and 0.27 for predicting no change"}}, "warnings": "An alloy is one small ordered cell, the interfaces are undoped, and the atoms don't vibrate. Whether a layer could be grown, or would relax its strain, separate or take another structure, is untested. Each bulk layer keeps a centre of inversion, so a ferroelectric is calculated unpolarised. The superlattice's free planes can polarise. In five junctions with a titanate, barring their moves in the plane changed the r²SCAN line-up by up to 0.05 eV. Relaxed in the DFT code's r²SCAN, eleven alloys' lattice constants lay from 0.1% below to 0.8% above the interpolated ones, so an alloy's strains can be out by that much. Two B cations in equal amounts are in rock-salt order, whose gap may be far from a random alloy's. The layers share an AO plane at one interface and a BO₂ plane at the other, and the barriers are the mean of the two. Those planes leave no charge even where the cations' valences differ, so any electron gas is left out.", "definitions": "The barrier for electrons is the second layer's conduction edge less the first's, and that for holes is the first's valence edge less the second's. Of the four methods, the last is the result, and the only one that the check against measurements speaks of. The substrate only sets the lattice in the plane. Strain is positive under tension, against a lattice that in an alloy is interpolated linearly between calculated ones.", "barriers_from_the_first_layer_into_the_second_eV": {"r²SCAN": {"electrons": -2.008, "holes": -0.044}, "HSE06": {"electrons": -1.895, "holes": -0.109}, "dielectric-dependent hybrid": {"electrons": -1.995, "holes": -0.323}, "that hybrid with spin–orbit coupling": {"electrons": -2.007, "holes": -0.323}}, "calculated_alignment": "straddling (type I)", "layers": [{"material": "LaGaO₃", "is_an_ordered_model_of_an_alloy": false, "strains_along_the_cell_vectors_in_the_plane_percent": [0.27, 0.27], "principal_strains_in_the_plane_percent": [0.27, 0.27], "strain_along_the_growth_percent": -0.28, "mean_bonds_A": {"Ga–O": 1.982}, "mean_B_O_B_angles_degrees": {"in the plane": 160.0, "across the plane": 157.4}, "electronic_permittivity_r2scan": 4.63, "share_of_exact_exchange": 0.216, "orbitals_of_the_edges_r2scan": {"valence": {"O 2p": 0.932, "La 5p": 0.015, "La 5d": 0.04, "La 4f": 0.008}, "conduction": {"O 2s": 0.251, "O 2p": 0.09, "Ga 4s": 0.512, "La 5s": 0.013, "La 6s": 0.073, "La 5d": 0.052, "La 4f": 0.009}}, "gap_eV": {"r²SCAN": 4.358, "HSE06": 5.389, "dielectric-dependent hybrid": 5.776, "that hybrid with spin–orbit coupling": 5.777}, "structure_before_relaxing_A": {"symbols": ["O", "O", "O", "O", "O", "O", "O", "O", "O", "O", "O", "O", "Ga", "Ga", "Ga", "Ga", "La", "La", "La", "La"], "cell": [[5.524, 0.0, 0.0], [0.0, 5.524, 0.0], [0.0, 0.0, 7.777301]], "positions": [[1.2429, 1.5191, -0.194455], [4.0049, 1.2429, 0.194455], [1.5191, 4.2811, -0.194455], [4.2811, 4.0049, 0.194455], [0.276168, 0.0, 1.944325], [2.485832, 2.762, 1.944325], [1.2429, 1.5191, 4.083106], [4.0049, 1.2429, 3.694196], [1.5191, 4.2811, 4.083106], [4.2811, 4.0049, 3.694196], [-0.276168, 0.0, 5.832976], [3.038168, 2.762, 5.832976], [0.0, 0.0, 0.0], [2.762, 2.762, 0.0], [0.0, 0.0, 3.888651], [2.762, 2.762, 3.888651], [2.762, 0.0, 1.944325], [0.0, 2.762, 1.944325], [2.762, 0.0, 5.832976], [0.0, 2.762, 5.832976]]}, "structure_after_relaxing_A": {"symbols": ["O", "O", "O", "O", "O", "O", "O", "O", "O", "O", "O", "O", "Ga", "Ga", "Ga", "Ga", "La", "La", "La", "La"], "cell": [[5.524, 0.0, 0.0], [0.0, 5.524, 0.0], [0.0, 0.0, 7.768151]], "positions": [[1.249102, 1.516124, 7.479342], [4.011102, 1.245876, 0.288809], [1.512898, 4.278124, 7.479342], [4.274898, 4.007876, 0.288809], [0.384251, 0.051706, 1.942038], [2.377749, 2.813706, 1.942038], [1.249102, 1.516124, 4.172884], [4.011102, 1.245876, 3.595267], [1.512898, 4.278124, 4.172884], [4.274898, 4.007876, 3.595267], [5.139749, -0.051706, 5.826113], [3.146251, 2.710294, 5.826113], [0.0, -0.0, 0.0], [2.762, 2.762, 0.0], [0.0, -0.0, 3.884075], [2.762, 2.762, 3.884075], [2.792411, -0.119571, 1.942038], [-0.030411, 2.642429, 1.942038], [2.731589, 0.119571, 5.826113], [0.030411, 2.881571, 5.826113]]}}, {"material": "SrTiO₃", "is_an_ordered_model_of_an_alloy": false, "strains_along_the_cell_vectors_in_the_plane_percent": [0.0, 0.0], "principal_strains_in_the_plane_percent": [0.0, 0.0], "strain_along_the_growth_percent": -0.07, "mean_bonds_A": {"Ti–O": 1.955}, "mean_B_O_B_angles_degrees": {"in the plane": 174.8, "across the plane": 172.7}, "electronic_permittivity_r2scan": 5.65, "share_of_exact_exchange": 0.177, "orbitals_of_the_edges_r2scan": {"valence": {"O 2p": 0.995, "Ti 3d": 0.005}, "conduction": {"Ti 3d": 1.0}}, "gap_eV": {"r²SCAN": 2.306, "HSE06": 3.384, "dielectric-dependent hybrid": 3.457, "that hybrid with spin–orbit coupling": 3.447}, "structure_before_relaxing_A": {"symbols": ["O", "O", "O", "O", "O", "O", "O", "O", "O", "O", "O", "O", "Ti", "Ti", "Ti", "Ti", "Sr", "Sr", "Sr", "Sr"], "cell": [[5.524, 0.0, 0.0], [0.0, 5.524, 0.0], [0.0, 0.0, 7.812]], "positions": [[1.2429, 1.5191, -0.195303], [4.0049, 1.2429, 0.195303], [1.5191, 4.2811, -0.195303], [4.2811, 4.0049, 0.195303], [0.276196, 0.0, 1.953], [2.485804, 2.762, 1.953], [1.2429, 1.5191, 4.101303], [4.0049, 1.2429, 3.710697], [1.5191, 4.2811, 4.101303], [4.2811, 4.0049, 3.710697], [-0.276196, 0.0, 5.859], [3.038196, 2.762, 5.859], [0.0, 0.0, 0.0], [2.762, 2.762, 0.0], [0.0, 0.0, 3.906], [2.762, 2.762, 3.906], [2.762, 0.0, 1.953], [0.0, 2.762, 1.953], [2.762, 0.0, 5.859], [0.0, 2.762, 5.859]]}, "structure_after_relaxing_A": {"symbols": ["O", "O", "O", "O", "O", "O", "O", "O", "O", "O", "O", "O", "Ti", "Ti", "Ti", "Ti", "Sr", "Sr", "Sr", "Sr"], "cell": [[5.524, 0.0, 0.0], [0.0, 5.524, 0.0], [0.0, 0.0, 7.806598]], "positions": [[1.380011, 1.382032, 7.718395], [4.142011, 1.379968, 0.088204], [1.381989, 4.144032, 7.718395], [4.143989, 4.141968, 0.088204], [0.123908, 0.000296, 1.95165], [2.638092, 2.762296, 1.95165], [1.380011, 1.382032, 3.991503], [4.142011, 1.379968, 3.815095], [1.381989, 4.144032, 3.991503], [4.143989, 4.141968, 3.815095], [5.400092, -0.000296, 5.854949], [2.885908, 2.761704, 5.854949], [0.0, -0.0, -0.0], [2.762, 2.762, -0.0], [0.0, -0.0, 3.903299], [2.762, 2.762, 3.903299], [2.764419, -0.000317, 1.95165], [-0.002419, 2.761683, 1.95165], [2.759581, 0.000317, 5.854949], [0.002419, 2.762317, 5.854949]]}}], "superlattice": {"thicknesses_A": {"LaGaO₃": 21.4, "SrTiO₃": 25.4}, "atoms_held": [1, 3, 6, 8, 11, 14, 17, 20, 23, 26, 29, 31, 34, 36, 39, 42, 45, 48, 51, 53, 56, 59, 63, 66, 70, 73, 76, 79, 82, 85, 89, 92, 95, 98, 102, 105, 108, 111, 115, 118], "structure_before_relaxing_A": {"symbols": ["O", "O", "O", "O", "O", "O", "O", "O", "O", "O", "O", "O", "O", "O", "O", "O", "O", "O", "O", "O", "O", "O", "O", "O", "O", "O", "O", "O", "O", "O", "O", "O", "O", "Ga", "Ga", "Ga", "Ga", "Ga", "Ga", "Ga", "Ga", "Ga", "Ga", "Ga", "La", "La", "La", "La", "La", "La", "La", "La", "La", "La", "La", "O", "O", "O", "O", "O", "O", "O", "O", "O", "O", "O", "O", "O", "O", "O", "O", "O", "O", "O", "O", "O", "O", "O", "O", "O", "O", "O", "O", "O", "O", "O", "O", "O", "O", "O", "O", "O", "O", "O", "Ti", "Ti", "Ti", "Ti", "Ti", "Ti", "Ti", "Ti", "Ti", "Ti", "Ti", "Ti", "Ti", "Sr", "Sr", "Sr", "Sr", "Sr", "Sr", "Sr", "Sr", "Sr", "Sr", "Sr", "Sr", "Sr"], "cell": [[5.524, 0.0, 0.0], [0.0, 5.524, 0.0], [0.0, 0.0, 46.733859]], "positions": [[1.249102, 1.516124, 46.44505], [1.249102, 1.516124, 7.479342], [1.249102, 1.516124, 15.247493], [4.011102, 1.245876, 8.05696], [4.011102, 1.245876, 15.825111], [1.512898, 4.278124, 46.44505], [1.512898, 4.278124, 7.479342], [1.512898, 4.278124, 15.247493], [4.274898, 4.007876, 8.05696], [4.274898, 4.007876, 15.825111], [0.384251, 0.051706, 1.942038], [0.384251, 0.051706, 9.710189], [0.384251, 0.051706, 17.47834], [2.377749, 2.813706, 1.942038], [2.377749, 2.813706, 9.710189], [2.377749, 2.813706, 17.47834], [1.249102, 1.516124, 4.172884], [1.249102, 1.516124, 11.941035], [1.249102, 1.516124, 19.709186], [4.011102, 1.245876, 3.595267], [4.011102, 1.245876, 11.363418], [4.011102, 1.245876, 19.131569], [1.512898, 4.278124, 4.172884], [1.512898, 4.278124, 11.941035], [1.512898, 4.278124, 19.709186], [4.274898, 4.007876, 3.595267], [4.274898, 4.007876, 11.363418], [4.274898, 4.007876, 19.131569], [5.139749, 5.472294, 5.826113], [5.139749, 5.472294, 13.594264], [3.146251, 2.710294, 5.826113], [3.146251, 2.710294, 13.594264], [3.146251, 2.710294, 21.362415], [0.0, -0.0, 0.0], [0.0, -0.0, 7.768151], [0.0, -0.0, 15.536302], [2.762, 2.762, 7.768151], [2.762, 2.762, 15.536302], [0.0, -0.0, 3.884075], [0.0, -0.0, 11.652226], [0.0, -0.0, 19.420377], [2.762, 2.762, 3.884075], [2.762, 2.762, 11.652226], [2.762, 2.762, 19.420377], [2.792411, 5.404429, 1.942038], [2.792411, 5.404429, 9.710189], [2.792411, 5.404429, 17.47834], [5.493589, 2.642429, 1.942038], [5.493589, 2.642429, 9.710189], [5.493589, 2.642429, 17.47834], [2.731589, 0.119571, 5.826113], [2.731589, 0.119571, 13.594264], [0.030411, 2.881571, 5.826113], [0.030411, 2.881571, 13.594264], [0.030411, 2.881571, 21.362415], [1.380011, 1.382032, 23.225861], [1.380011, 1.382032, 31.032459], [1.380011, 1.382032, 38.839057], [4.142011, 1.379968, 23.402268], [4.142011, 1.379968, 31.208866], [4.142011, 1.379968, 39.015464], [4.142011, 1.379968, 0.088204], [1.381989, 4.144032, 23.225861], [1.381989, 4.144032, 31.032459], [1.381989, 4.144032, 38.839057], [4.143989, 4.141968, 23.402268], [4.143989, 4.141968, 31.208866], [4.143989, 4.141968, 39.015464], [4.143989, 4.141968, 0.088204], [0.123908, 0.000296, 25.265714], [0.123908, 0.000296, 33.072312], [0.123908, 0.000296, 40.87891], [2.638092, 2.762296, 25.265714], [2.638092, 2.762296, 33.072312], [2.638092, 2.762296, 40.87891], [1.380011, 1.382032, 27.305567], [1.380011, 1.382032, 35.112165], [1.380011, 1.382032, 42.918763], [4.142011, 1.379968, 27.129159], [4.142011, 1.379968, 34.935757], [4.142011, 1.379968, 42.742355], [1.381989, 4.144032, 27.305567], [1.381989, 4.144032, 35.112165], [1.381989, 4.144032, 42.918763], [4.143989, 4.141968, 27.129159], [4.143989, 4.141968, 34.935757], [4.143989, 4.141968, 42.742355], [5.400092, 5.523704, 21.362415], [5.400092, 5.523704, 29.169013], [5.400092, 5.523704, 36.975611], [5.400092, 5.523704, 44.782209], [2.885908, 2.761704, 29.169013], [2.885908, 2.761704, 36.975611], [2.885908, 2.761704, 44.782209], [0.0, 0.0, 23.314064], [0.0, 0.0, 31.120662], [0.0, 0.0, 38.92726], [2.762, 2.762, 23.314064], [2.762, 2.762, 31.120662], [2.762, 2.762, 38.92726], [2.762, 2.762, -0.0], [0.0, 0.0, 27.217363], [0.0, 0.0, 35.023961], [0.0, 0.0, 42.830559], [2.762, 2.762, 27.217363], [2.762, 2.762, 35.023961], [2.762, 2.762, 42.830559], [2.764419, 5.523683, 25.265714], [2.764419, 5.523683, 33.072312], [2.764419, 5.523683, 40.87891], [5.521581, 2.761683, 25.265714], [5.521581, 2.761683, 33.072312], [5.521581, 2.761683, 40.87891], [2.759581, 0.000317, 21.362415], [2.759581, 0.000317, 29.169013], [2.759581, 0.000317, 36.975611], [2.759581, 0.000317, 44.782209], [0.002419, 2.762317, 29.169013], [0.002419, 2.762317, 36.975611], [0.002419, 2.762317, 44.782209]]}, "structure_after_relaxing_A": {"symbols": ["O", "O", "O", "O", "O", "O", "O", "O", "O", "O", "O", "O", "O", "O", "O", "O", "O", "O", "O", "O", "O", "O", "O", "O", "O", "O", "O", "O", "O", "O", "O", "O", "O", "Ga", "Ga", "Ga", "Ga", "Ga", "Ga", "Ga", "Ga", "Ga", "Ga", "Ga", "La", "La", "La", "La", "La", "La", "La", "La", "La", "La", "La", "O", "O", "O", "O", "O", "O", "O", "O", "O", "O", "O", "O", "O", "O", "O", "O", "O", "O", "O", "O", "O", "O", "O", "O", "O", "O", "O", "O", "O", "O", "O", "O", "O", "O", "O", "O", "O", "O", "O", "Ti", "Ti", "Ti", "Ti", "Ti", "Ti", "Ti", "Ti", "Ti", "Ti", "Ti", "Ti", "Ti", "Sr", "Sr", "Sr", "Sr", "Sr", "Sr", "Sr", "Sr", "Sr", "Sr", "Sr", "Sr", "Sr"], "cell": [[5.524, 0.0, 0.0], [0.0, 5.524, 0.0], [0.0, 0.0, 46.733859]], "positions": [[1.433765, 1.331514, 46.591753], [1.249102, 1.516124, 7.479342], [1.234896, 1.527327, 15.248659], [4.011102, 1.245876, 8.05696], [3.994949, 1.22625, 15.825484], [1.367189, 4.077784, 46.590108], [1.512898, 4.278124, 7.479342], [1.523629, 4.288042, 15.253489], [4.274898, 4.007876, 8.05696], [4.284285, 3.994936, 15.828252], [0.347032, 0.017239, 1.950812], [0.384251, 0.051706, 9.710189], [0.37066, 0.045821, 17.473839], [2.435067, 2.77284, 1.948557], [2.377749, 2.813706, 9.710189], [2.395979, 2.797308, 17.471124], [1.224992, 1.546391, 4.149551], [1.249102, 1.516124, 11.941035], [1.234417, 1.505432, 19.673914], [3.986208, 1.224782, 3.604942], [4.011102, 1.245876, 11.363418], [4.036274, 1.266992, 19.16902], [1.540295, 4.305637, 4.148054], [1.512898, 4.278124, 11.941035], [1.439887, 4.200334, 19.658469], [4.298027, 3.983795, 3.603777], [4.274898, 4.007876, 11.363418], [4.245787, 4.013647, 19.181351], [5.145868, 5.470274, 5.823186], [5.139749, 5.472294, 13.594264], [3.142341, 2.709758, 5.827634], [3.146251, 2.710294, 13.594264], [3.065272, 2.745171, 21.394827], [0.005341, -0.03343, -0.014221], [0.0, 0.0, 7.768151], [-0.003331, -0.000476, 15.537093], [2.762, 2.762, 7.768151], [2.765501, 2.758386, 15.536843], [-0.009, 0.008672, 3.879775], [0.0, 0.0, 11.652226], [0.00871, -0.013003, 19.415166], [2.771599, 2.770457, 3.891517], [2.762, 2.762, 11.652226], [2.740357, 2.741503, 19.414117], [2.769567, 5.457705, 1.925861], [2.792411, 5.404429, 9.710189], [2.790718, 5.402734, 17.4975], [5.510865, 2.694865, 1.928617], [5.493589, 2.642429, 9.710189], [5.502258, 2.647702, 17.490352], [2.731084, 0.128149, 5.824462], [2.731589, 0.119571, 13.594264], [0.032012, 2.891243, 5.824903], [0.030411, 2.881571, 13.594264], [0.016558, 2.842479, 21.291602], [1.306226, 1.436085, 23.119289], [1.380011, 1.382032, 31.032459], [1.369103, 1.387905, 38.829428], [4.097497, 1.333223, 23.474471], [4.142011, 1.379968, 31.208866], [4.126952, 1.361867, 39.027082], [4.161123, 1.387247, 0.25992], [1.394952, 4.148741, 23.13009], [1.381989, 4.144032, 31.032459], [1.394399, 4.14694, 38.829701], [4.17765, 4.087224, 23.47999], [4.143989, 4.141968, 31.208866], [4.153291, 4.120188, 39.027141], [4.121406, 4.12462, 0.261721], [0.19105, 0.001741, 25.261597], [0.123908, 0.000296, 33.072312], [0.15115, -0.009303, 40.879219], [2.574593, 2.755524, 25.262622], [2.638092, 2.762296, 33.072312], [2.605866, 2.752154, 40.883391], [1.401094, 1.36654, 27.331179], [1.380011, 1.382032, 35.112165], [1.393637, 1.36351, 42.959778], [4.160884, 1.399295, 27.101719], [4.142011, 1.379968, 34.935757], [4.148231, 1.382041, 42.70438], [1.367488, 4.128966, 27.327699], [1.381989, 4.144032, 35.112165], [1.372045, 4.118423, 42.959545], [4.129553, 4.162003, 27.098953], [4.143989, 4.141968, 34.935757], [4.129698, 4.139436, 42.70449], [5.259897, 5.474642, 21.398912], [5.387298, 5.5252, 29.165695], [5.400092, 5.523704, 36.975611], [5.31444, 5.511101, 44.773463], [2.901599, 2.764997, 29.166359], [2.885908, 2.761704, 36.975611], [2.978105, 2.749049, 44.792793], [-0.021484, 0.049065, 23.294193], [0.0, 0.0, 31.120662], [0.003943, -0.004115, 38.945168], [2.780213, 2.805593, 23.302347], [2.762, 2.762, 31.120662], [2.759768, 2.757613, 38.918373], [2.724694, 2.727888, -0.044843], [0.002527, -0.011963, 27.210635], [0.0, 0.0, 35.023961], [-0.014547, -0.032971, 42.873052], [2.751892, 2.748654, 27.213782], [2.762, 2.762, 35.023961], [2.765257, 2.729094, 42.806268], [2.767374, 5.523826, 25.289608], [2.764419, 5.523683, 33.072312], [2.761793, 5.508438, 40.874369], [5.520623, 2.763807, 25.284044], [5.521581, 2.761683, 33.072312], [5.520108, 2.747636, 40.875005], [2.735007, 0.057354, 21.316243], [2.760903, -0.007775, 29.17643], [2.759581, 0.000317, 36.975611], [2.743732, -0.037362, 44.764203], [-0.000343, 2.754989, 29.174504], [0.002419, 2.762317, 36.975611], [0.008668, 2.726992, 44.769255]]}}, "run_times": ["r²SCAN relaxation of a strained layer in the DFT code, 2 runs (20 atoms): 61 to 95 s each on 16 vCPUs (AMD EPYC, Intel Xeon).", "r²SCAN bands and permittivity of a strained layer in the DFT code (20 atoms): 72 s on 16 vCPUs (AMD EPYC).", "r²SCAN, HSE06, dielectric-dependent hybrid and spin–orbit levels of a strained layer in the DFT code, 2 runs (20 atoms): 81 to 107 s each on 16 vCPUs (AMD EPYC).", "r²SCAN relaxation of a strained layer in the DFT code, 2 runs (20 atoms): 23 to 38 s each on 16 vCPUs (AMD EPYC).", "r²SCAN bands and permittivity of a strained layer in the DFT code (20 atoms): 263 s on 16 vCPUs (AMD EPYC).", "r²SCAN relaxation of the superlattice (120 atoms): 331 s on 16 vCPUs (AMD EPYC)."]}